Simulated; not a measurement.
{"formula": "CaCu2GeSe4", "space_group": "I-42m", "property": "band gap under pressure", "method": {"name": "r²SCAN, from cells of slightly less and more volume with the shape and atoms relaxed, at 0 K", "program": "dft", "known_error": "In our tests of r²SCAN on nine mostly stiff crystals without moments, the gap's dE/d ln V was on average 1.0 eV from the measured one and its dE/dP 7 meV per GPa, though a soft crystal's error per GPa can be many times that."}, "notes": ["The remaining notes are on the crystal's structure and ground state.", "r²SCAN puts Cu's and Ag's filled d levels too high, so such a compound's gap is typically 0.6 to 1.1 eV too narrow, and can close."], "values": {"gap_slope_with_pressure_meV_per_GPa": 85.8, "gap_slope_with_log_volume_eV": -4.19, "least_direct_gap_slope_with_log_volume_eV": -5.05, "hydrostatic_bulk_modulus_GPa": 48.9}, "structure": {"cell": {"a": 6.147, "c": 10.146}, "sites": [["Ca", "2a", 0, 0, 0], ["Cu", "4d", 0, 0.5, 0.25], ["Ge", "2b", 0, 0, 0.5], ["Se", "8i", 0.2169, 0.2169, 0.3574]], "relaxed_in": "r²SCAN", "starting_structure": "a calculated one from the Alexandria database"}, "ground_state": {"method": "r²SCAN", "program": "dft", "energy_above_hull_meV_per_atom": 85, "band_gap_eV": 0.98, "magnetic_order": "none"}, "notes_on_the_results": {"notes": ["With 2% less and more volume (steps of 0.02 in ln V), and the shape and atoms relaxed, the pressure changes by +0.99 and −0.97 GPa, which is a bulk modulus of 48.9 GPa. Each 1% of volume changes a by −0.01% and c by 1.02%.", "The r²SCAN gap changes by +86 meV when squeezed and by −82 meV when stretched, so dE/d ln V is −4.19 eV and dE/dP is 85.8 meV per GPa.", "The least direct gap changes by +103 meV when squeezed and by −98 meV when stretched, so its dE/d ln V is −5.05 eV and its dE/dP is 103.3 meV per GPa."]}, "run_times": {"this_property": ["r²SCAN relaxation in a fixed cell, 7 runs (8 atoms, 200 k-points): from 17 s (1 step) to 34 s (3 steps) on 4 vCPUs (AMD EPYC), summing to 3.0 min.", "r²SCAN single point with band energies, 3 runs (8 atoms, bands at 37 k-points): from 18 s (75 k-points) to 20 s (5×5×5 k-mesh) on 4 vCPUs (AMD EPYC), summing to 57 s.", "Together these used 16 vCPU-minutes."]}}